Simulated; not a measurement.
{"formula": "Li2ErSbS4", "space_group": "P2/m", "property": "band gap", "method": {"name": "HSE06, without phonons or spin–orbit coupling, but for the values that name the coupling", "program": "our DFT code", "known_error": "In our tests on six semiconductors with 4f electrons in the core, HSE06's gap was narrower than the measured one, mostly an edge of absorption, by 0.35 eV on average and by up to 0.6."}, "notes": ["Real 4f levels can lie within the gap, and absorb light below it.", "Coordinates of k are in the reciprocal axes of the conventional cell.", "The remaining notes are on the crystal's structure and ground state.", "Er is calculated as trivalent, with its 4f electrons held in the core, so their moment and levels are left out. Its PAW file is pslibrary's, regenerated with an added f projector that was set by agreement with VASP.", "The ground state's values with spin–orbit coupling are our DFT code's without it, plus the changes that VASP finds in r²SCAN, since our DFT code can't add it with our PAW files that hold 4f electrons in the core."], "values": {"band_gap_eV": 2.04, "gap_type": "indirect", "valence_top_at": "zone-boundary point k = (0, 0.5, 0)", "conduction_bottom_at": "zone-boundary point k = (0.5, 0, 0)", "least_direct_gap_eV": 2.43, "least_direct_gap_at": "zone-boundary point k = (0, 0, 0.5)", "band_gap_with_spin_orbit_eV": 1.99, "least_direct_gap_with_spin_orbit_eV": 2.38}, "structure": {"cell": {"a": 6.579, "b": 3.871, "c": 6.763, "beta": 110.09}, "sites": [["Li", "1a", 0, 0, 0], ["Li", "1f", 0, 0.5, 0.5], ["Er", "1e", 0.5, 0.5, 0], ["Sb", "1g", 0.5, 0, 0.5], ["S", "2m", 0.252, 0, 0.7519], ["S", "2n", 0.2474, 0.5, 0.244]], "relaxed_in": "r²SCAN", "starting_structure": "a calculated one from the Alexandria database"}, "ground_state": {"method": "r²SCAN", "program": "our DFT code", "energy_above_hull_meV_per_atom": 30, "band_gap_eV": 1.74, "band_gap_with_spin_orbit_eV": 1.69, "magnetic_order_without_4f_moments": "none"}, "notes_on_the_results": {"notes": ["The gap with spin–orbit coupling is HSE06's, less the 0.05 eV that the coupling takes from the gap in VASP's r²SCAN on this structure. That is only an estimate. The least direct gap with it is estimated in the same way. The coupling can't be added in our DFT code, since our PAW files with 4f electrons in the core are only scalar-relativistic."]}, "run_times": {"this_property": ["Our DFT code, HSE06 single point with band energies (8 atoms, 54 k-points, bands at 7 k-points): 60 s on 16 vCPUs (Intel Xeon)."]}}